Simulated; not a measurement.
{"property": "binding of a point defect to a dislocation", "host": "SiC", "host_structure": "zinc-blende", "dislocation": "perfect screw dislocation", "burgers_vector": "1/2⟨110⟩, 3.08 Å long", "line": "⟨110⟩", "form": "glide set, reconstructed with a double period, which in r²SCAN lies 0.05 eV/Å above the lowest form found", "defect": "Ga in place of Si", "series": ["Substitutes for Si, and its vacancy, at the perfect screw dislocation (glide set) in 3C-SiC, by defect", "Ga in place of Si at the dislocations of 3C-SiC, by dislocation"], "definition": "The defect's energy in the perfect crystal less that at its best place found at the core, each over the same cell without it, so that a positive value means attraction. The defect is defined by the atoms added and removed, and may take any shape. The main value has the Fermi level at the middle of each method's own gap, and on each side the charge that HSE06 makes stable there, among those found. The cores' own bands keep their filling.", "cell": "A periodic cell of 576 atoms, 12.3 Å long along the line, has two straight dislocations of opposite sign. Each lies 15 Å from the nearest other, and the cell was strained to cancel its mean stress, except along the line. They were begun undissociated, and the cell is too small for widely split partials. One dislocation takes the defect.", "method": "Plane-wave PAW DFT in our DFT code, at 0 K, with no vibrations or spin–orbit coupling. Every run has a cutoff of 330 eV (the middle of its fade, and below the program's default for many elements) and Gaussian smearing of 0.01 eV. r²SCAN relaxed the structures, at its own lattice. The values in HSE06 and a dielectric-dependent r²SCAN hybrid (15.3% exact exchange, which is 1/ε∞ in r²SCAN) are single points on those. Each supercell's energy follows our DFT code's search for lower electronic states, magnetic ones included. The reference is a perfect supercell of 576 atoms with the same length along the line. Forces are under 0.02 eV/Å, at the k-point (¼, ¼, ¼). Charged cells have Kumagai and Oba's correction, with r²SCAN's static permittivity (a mean of 9.8), and the two cells are aligned by the potential at the atoms farthest from the cores. A charge counts only where our own test finds its carriers bound to the defect, and not spread through the cell or along a core. A carrier that only a hybrid's own relaxation would trap is missed.", "search": "At the core the learned potential PET-MAD made 62 relaxations, from unlike sites and from random leaps. At each charge of the main search another learned potential relaxed 40 starts. DFT relaxed 30 structures: the lowest of those and some sites picked for their strain or bonding, and at other charges its own lowest and some with a bond opened. The perfect crystal was searched likewise, with 3 in DFT.", "known_errors": "This kind of calculation missed its small check against measurements. In Si, r²SCAN binds neutral O 44% and neutral B 90% more strongly than measured, and neutral Au 53% more weakly, though measurements average over sites. A weaker check of sites, mostly against images of nitride alloys, passed with 9 of 10: in eight cases in GaN, AlN and diamond (four from one experiment) r²SCAN puts the solute on the observed side of the core, as its size alone would, and in GaN it picks the dislocation that gathers more Al, but not the one that gathers more Mg. Binding energies in other hosts, and the charge levels, are unchecked. In 15 repeats, a cell with 1.8 times the atoms changed r²SCAN's binding by 0.025 eV (3%) on average, and by up to 0.08 eV (20%) for a charged dopant in GaAs. In 5, a longer line changed it by 0.016 eV (1%) on average. In 29 random cases, two searches from different seeds, one twice as wide and neither with exchanges of atoms, gave main values within 0.05 eV in 25. For a vacancy and an interstitial in SiC they differed by 0.6 and 0.7 eV (19 and 66%). In 6 cases the energy at some charge differed by over 0.1 eV, so the other charges and the levels are less sure. On 67 bindings in 14 semiconductors, r²SCAN in VASP differed by 0.024 eV (2%) on average, and at most by 0.18 eV (43%), for Cu in InP. That leaves out five in which VASP ended in another spin state, and those in which it gave no value. In 58 tests of r²SCAN, PBEsol and RPBE on small cells, these settings gave forces within 0.5% of those at 600 eV with the default cores.", "charge": {"at_the_core": -1, "in_the_perfect_crystal": -1}, "binding_energy_eV": {"r²SCAN": 0.57, "HSE06": 0.58, "dielectric-dependent r²SCAN hybrid": 0.58}, "agreement": "All find attraction. They span 0.01 eV, or 2% of their mean size.", "by_charge": {"+3": {"r²SCAN at the core": "3 C at 1.90–1.93 Å, 0.0 μB, but not stable while the clean core is neutral, so the core itself may hold these carriers", "r²SCAN in the perfect crystal": "not calculated"}, "+2": {"r²SCAN at the core": "4 C at 2.02–2.20 Å, 1.0 μB, but not stable while the clean core is neutral, so the core itself may hold these carriers", "r²SCAN in the perfect crystal": "not calculated"}, "+1": {"r²SCAN at the core": "3 C at 1.89–1.92 Å, 0.0 μB", "r²SCAN in the perfect crystal": "leaves holes in a band"}, "0": {"r²SCAN at the core": "4 C at 1.96–2.37 Å, 1.0 μB", "r²SCAN in the perfect crystal": "4 C at 1.99–2.03 Å, 1.0 μB", "binding_eV": {"r²SCAN": 1.14, "HSE06": 1.38}}, "−1": {"r²SCAN at the core": "4 C at 2.00–2.11 Å, 0.0 μB", "r²SCAN in the perfect crystal": "4 C at 2.00 Å, 0.0 μB", "binding_eV": {"r²SCAN": 0.57, "HSE06": 0.58}}}, "charge_levels": {"about": "Transitions between the charges that count, in eV above the perfect crystal's valence edge, so with no shallow, hydrogen-like ones. HSE06 has only the charges that r²SCAN makes stable in or near its gap, at the core or in the crystal. The core's are given only within the window in which the clean core stays neutral, as judged by the clean array's bands and by opening a bond to trap two carriers.", "r²SCAN": {"crystal's_gap": 1.72, "in_the_perfect_crystal": {"0/−1": 0.17}, "window": [0.28, 1.72], "at_the_core": {"+1/0": 0.6, "0/−1": 0.74}, "binding_eV_with_the_Fermi_level_at_the_window's_ends": [1.35, 0.57]}, "HSE06": {"crystal's_gap": 2.23, "in_the_perfect_crystal": {"0/−1": 0.25}, "window": [0.49, 2.23], "at_the_core": {"+1/−1": 1.09}, "binding_eV_with_the_Fermi_level_at_the_window's_ends": [1.77, 0.58]}}, "by_place": {"about": "r²SCAN's binding at each unlike place that it relaxed, with the charge −1 there and in the perfect crystal.", "columns": ["x from the core's middle (Å)", "y", "the clean site's volume (% over the crystal's)", "nearest atoms", "binding (eV)"], "rows": [[2.1, 0.4, 9.0, "4 C at 2.00–2.11 Å", 0.57], [0.4, -2.1, 9.2, "4 C at 2.00–2.12 Å", 0.57], [-2.4, -2.0, 3.8, "4 C at 1.95–2.13 Å", 0.35], [1.0, 2.9, 2.7, "4 C at 1.94–2.13 Å", 0.27], [-0.8, 0.6, 18.1, "3 C at 1.94–2.03 Å", 0.16], [-3.4, 0.5, -2.3, "4 C at 1.96–2.07 Å", 0.06], [7.5, -7.1, 0.3, "4 C at 2.00 Å", 0.0, "between the dislocations"]]}, "structures_in_r²SCAN": {"about": "Of the main states. Atoms are given in Å from the guest, with z along the line, and at the core y normal to {111}. The crystal's nearest neighbours are 1.89 Å apart. A Löwdin charge depends on its basis, and suits only a comparison of the two places.", "clean_core": {"period_ang": 6.16, "in_6.16_ang_of_line": {"rings_of_3_4_5_or_7_atoms": {"5": 4, "7": 8}, "atoms_without_their_four_usual_neighbours": {"C bonded to 1 C and 3 Si": 2, "Si bonded to 3 C and 1 Si": 2}}, "shortest_and_longest_bonds_ang": {"Si–C": [1.82, 2.04], "C–C": [1.68, 1.68], "Si–Si": [2.52, 2.52]}, "least_and_greatest_bond_angle_deg": [89, 128]}, "at_the_core": {"ang_from_the_core's_middle": 2.1, "clean_site's_Voronoi_volume_percent_over_the_crystal's": 9.0, "clean_site's_neighbours": {"C": 4}, "electron's_potential_energy_at_the_clean_site_over_the_far_atoms'_eV": -0.34, "nearest_atoms": "4 C at 2.00–2.11 Å", "ang_off_its_site": 0.03, "host_atoms_that_moved_over_0.3_bonds": 0, "Lowdin_charge_e": 0.52, "moment_added_to_the_cell_muB": 0.0, "charge_correction_eV": 0.1, "atoms": ["Ga 0.00 0.00 0.00", "C 0.91 -0.63 1.67", "C 1.08 -0.69 -1.59", "C -0.10 1.99 0.60", "C -1.70 -0.74 -1.00", "Si -1.03 2.56 -0.83", "Si -2.89 0.16 0.04", "Si 0.07 0.01 -2.92", "Si 0.97 -2.47 1.34", "Si 2.73 0.02 -1.42", "Si 1.67 2.55 0.46", "Si -1.71 -2.54 -0.59", "Si 2.66 0.03 1.68", "C -0.07 1.90 -2.51", "C -1.62 -0.72 -2.63", "Si 1.01 -2.53 -1.77", "Si 0.09 0.02 3.25", "C -0.83 -3.05 1.09"]}, "in_the_perfect_crystal": {"nearest_atoms": "4 C at 2.00 Å", "ang_off_its_site": 0.0, "host_atoms_that_moved_over_0.3_bonds": 0, "Lowdin_charge_e": 0.53, "moment_added_to_the_cell_muB": 0.0, "charge_correction_eV": 0.1, "atoms": ["Ga 0.00 0.00 0.00", "C 0.94 -0.67 1.63", "C 0.94 -0.67 -1.63", "C 0.00 2.00 0.00", "C -1.88 -0.67 0.00", "Si 0.01 -0.01 3.08", "Si 0.01 -0.01 -3.08", "Si 1.77 2.53 0.00", "Si -1.79 -2.51 0.00", "Si -2.68 -0.01 1.53", "Si 2.66 -0.01 1.55", "Si -0.88 2.53 1.53", "Si 0.90 -2.51 1.55", "Si 2.66 -0.01 -1.55", "Si 0.90 -2.51 -1.55", "Si -2.68 -0.01 -1.53", "Si -0.88 2.53 -1.53"]}}, "run_times": ["r²SCAN relaxation of the host alone in the dipole's cell, with a search for lower electronic states, in our DFT code (576 atoms): 334 s on 16 vCPUs (AMD EPYC).", "a search of a defect's sites and shapes, with the learned potential PET-MAD, 2 runs (576 atoms): 236 to 319 s each on 16 vCPUs (AMD EPYC).", "r²SCAN relaxation of the defect in the dipole's cell, with a search for lower electronic states, in our DFT code, 30 runs (576 atoms): 18 to 61 s each on one H100.", "relaxations with a learned potential, and not DFT, 8 runs (576 atoms): 3 to 16 s each on one shared H100.", "r²SCAN relaxation of the host after the guest has left, in the dipole's cell, with a search for lower electronic states, in our DFT code, 2 runs (576 atoms): 20 to 25 s each on one H100.", "HSE06 single point of the defect in the dipole's cell, with a search for lower electronic states, in our DFT code, 4 runs (576 atoms): 31 to 42 s each on one H100.", "HSE06 single point of the host alone in the dipole's cell, with a search for lower electronic states, in our DFT code (576 atoms): 31 s on one H100.", "r²SCAN relaxation of carriers that the clean core traps, in the dipole's cell, with a search for lower electronic states, in our DFT code, 4 runs (576 atoms): 308 to 1,838 s each on 16 vCPUs (AMD EPYC).", "HSE06 single point of carriers that the clean core traps, in the dipole's cell, with a search for lower electronic states, in our DFT code (576 atoms): 28 s on one H200.", "HSE06 single point of carriers that the clean core traps, in the dipole's cell, with a search for lower electronic states, in our DFT code (576 atoms): 31 s on one H100.", "dielectric-dependent r²SCAN hybrid single point of the defect in the dipole's cell, with a search for lower electronic states, in our DFT code (576 atoms): 40 s on one H100.", "dielectric-dependent r²SCAN hybrid single point of the host alone in the dipole's cell, with a search for lower electronic states, in our DFT code (576 atoms): 40 s on one H200.", "r²SCAN relaxation of the host alone in the perfect supercell, with a search for lower electronic states, in our DFT code (576 atoms): 245 s on 16 vCPUs (AMD EPYC).", "r²SCAN relaxation of the defect in the perfect supercell, with a search for lower electronic states, in our DFT code, 3 runs (576 atoms): 18 to 49 s each on one H100.", "HSE06 single point of the defect in the perfect supercell, with a search for lower electronic states, in our DFT code, 2 runs (576 atoms): 30 to 34 s each on one H100.", "HSE06 single point of the host alone in the perfect supercell, with a search for lower electronic states, in our DFT code (576 atoms): 29 s on one H200.", "dielectric-dependent r²SCAN hybrid single point of the defect in the perfect supercell, with a search for lower electronic states, in our DFT code (576 atoms): 46 s on one H100.", "dielectric-dependent r²SCAN hybrid single point of the host alone in the perfect supercell, with a search for lower electronic states, in our DFT code (576 atoms): 36 s on one H200."]}